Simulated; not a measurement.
{"formula": "InGeIrO6", "space_group": "P-31c", "property": "altermagnetism and spin splitting", "method": {"name": "r²SCAN", "program": "dft", "known_error": "Its classing of a given order agreed with a second analysis for all 137 antiferromagnets in our tests, so it is as sure as the calculated order and structure."}, "notes": ["The values leave out spin–orbit coupling.", "The remaining notes are on the crystal's structure and ground state.", "With spin–orbit coupling a gap in r²SCAN is usually too narrow, so it needn't be nearer the real one than the gap without.", "The magnetic orders were compared without spin–orbit coupling, which is strong on Ir, and can change which is lowest.", "r²SCAN can choose the wrong magnetic order, or give one to a crystal that really has none."], "caution": "The crystal's structure or ground state is in some doubt; see the notes after the results.", "structure": {"cell": {"a": 5.054, "c": 9.058}, "sites": [["In", "2b", 0, 0, 0], ["Ge", "2c", "1/3", "2/3", 0.25], ["Ir", "2d", "2/3", "1/3", 0.25], ["O", "12i", 0.0095, 0.3615, 0.1367]], "relaxed_in": "r²SCAN", "starting_structure": "a calculated one from the Alexandria database"}, "values": {"is_altermagnet": false, "largest_spin_moment_within_a_sphere_μB": 0.76}, "ground_state": {"method": "r²SCAN", "program": "dft", "energy_above_hull_meV_per_atom": 37, "magnetic_order": "antiferromagnetic"}, "notes_on_the_results": {"notes": ["In the calculated order, spins are parallel out to 5.05 Å, and opposed in all of the Ir–Ir pairs at 5.39 Å and in all at 7.39 Å. The real crystal's pattern can be another.", "It isn't an altermagnet, since an inversion takes one spin's atoms to the other's, which makes the two spins' bands the same at every k-point. None of the orders that were searched is one.", "The remaining notes are on the crystal's structure and ground state.", "Without a U, the gap in r²SCAN of a compound with moments on an open d shell can be several times too narrow.", "By the formula's charges, its Ir has four 5d electrons, and in an octahedron spin–orbit coupling usually leaves such an ion with no moment (J = 0). So the real crystal may well have no moments on Ir, and no order of them. In our tests K₂OsBr₆ and Ba₂YIrO₆ kept their moments even with the coupling, though both are really non-magnetic (Warzanowski et al., doi:10.1103/PhysRevB.108.125120, 2023; and Hammerath et al., arXiv:1707.06027, 2017)."]}}